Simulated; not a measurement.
{"formula": "MnWO3", "space_group": "R-3", "property": "infrared spectrum", "method": {"name": "r²SCAN+U (U = 1.7 eV on Mn and 3 eV on W), from the harmonic vibrations at Γ and the Born charges, with those charges from Berry phases, and with the electronic permittivity in HSE06", "program": "dft", "known_error": "In our tests of r²SCAN on 200 measured infrared and Raman lines of 41 crystals, half of the frequencies were within 1.6% and nine in ten within 7%, soft ones worst, but no intensity was compared with a measurement; none of those tests was on a magnet."}, "notes": ["In our tests HSE06's electronic permittivity was 5% below the measured one in MnO, and 7 to 25% below PBEsol+U's in four oxides.", "By symmetry, the optical modes are 5Ag + 5Eg, seen in Raman spectra alone; and 4Au + 4Eu, seen in infrared spectra alone.", "Only a few kinds of bond are examined in naming a mode's motion, so it may also stretch others.", "The lines are at their harmonic, transverse frequencies. Stability away from Γ wasn't calculated. Intensities are areas, averaged over directions and for a mole of the formula as it's written. A relative one has the largest as 100, and is null where symmetry forbids the line. Brackets give the direction of the field that is absorbed. Only the main shares of the kinetic energy are given.", "The values leave out spin–orbit coupling.", "The remaining notes are on the crystal's structure and ground state.", "The gap in r²SCAN+U may be too narrow, but a U on Mo or W can also open a gap in a crystal that is really a metal.", "The magnetic orders were compared without spin–orbit coupling, which is strong on W, and can change which is lowest.", "r²SCAN+U can choose the wrong magnetic order, or give one to a crystal that really has none."], "caution": "The crystal's structure or ground state is in some doubt; see the notes after the results.", "values": {"infrared_active_lines": 8, "strongest_line_cm-1": 454, "its_intensity_km_per_mol": 1174, "total_intensity_km_per_mol": 4250, "highest_polar_longitudinal_frequency_cm-1": 637, "lines": [{"frequency_cm-1": 132, "symmetry": "Ag", "relative_intensity": null, "raman_active": true, "kinetic_energy": "W 80%, Mn 18%"}, {"frequency_cm-1": 162, "symmetry": "Eg", "relative_intensity": null, "raman_active": true, "kinetic_energy": "W 58%, Mn 31%"}, {"frequency_cm-1": 170, "symmetry": "Eu (⊥ c)", "relative_intensity": 22, "raman_active": false, "kinetic_energy": "Mn 70%, W 16%"}, {"frequency_cm-1": 172, "symmetry": "Eg", "relative_intensity": null, "raman_active": true, "kinetic_energy": "O 52%, Mn 28%, W 20%"}, {"frequency_cm-1": 176, "symmetry": "Ag", "relative_intensity": null, "raman_active": true, "kinetic_energy": "Mn 81%, W 18%"}, {"frequency_cm-1": 196, "symmetry": "Au (∥ c)", "relative_intensity": 26, "raman_active": false, "kinetic_energy": "Mn 71%, O 23%", "motion": "stretches Mn–O"}, {"frequency_cm-1": 253, "symmetry": "Eu (⊥ c)", "relative_intensity": 66, "raman_active": false, "kinetic_energy": "O 84%"}, {"frequency_cm-1": 285, "symmetry": "Eg", "relative_intensity": null, "raman_active": true, "kinetic_energy": "O 44%, Mn 40%, W 17%"}, {"frequency_cm-1": 320, "symmetry": "Au (∥ c)", "relative_intensity": 13, "raman_active": false, "kinetic_energy": "O 68%, W 22%"}, {"frequency_cm-1": 350, "symmetry": "Eg", "relative_intensity": null, "raman_active": true, "kinetic_energy": "O 96%", "motion": "stretches W–O"}, {"frequency_cm-1": 376, "symmetry": "Ag", "relative_intensity": null, "raman_active": true, "kinetic_energy": "O 99%"}, {"frequency_cm-1": 384, "symmetry": "Eu (⊥ c)", "relative_intensity": 78, "raman_active": false, "kinetic_energy": "O 95%", "motion": "stretches W–O"}, {"frequency_cm-1": 454, "symmetry": "Eu (⊥ c)", "relative_intensity": 100, "raman_active": false, "kinetic_energy": "O 91%", "motion": "stretches W–O and Mn–O"}, {"frequency_cm-1": 462, "symmetry": "Ag", "relative_intensity": null, "raman_active": true, "kinetic_energy": "O 98%", "motion": "stretches W–O"}, {"frequency_cm-1": 503, "symmetry": "Au (∥ c)", "relative_intensity": 57, "raman_active": false, "kinetic_energy": "O 93%", "motion": "stretches W–O and Mn–O"}, {"frequency_cm-1": 562, "symmetry": "Eg", "relative_intensity": null, "raman_active": true, "kinetic_energy": "O 97%", "motion": "stretches W–O and Mn–O"}, {"frequency_cm-1": 580, "symmetry": "Au (∥ c)", "relative_intensity": 0, "raman_active": false, "kinetic_energy": "O 100%", "motion": "stretches W–O"}, {"frequency_cm-1": 677, "symmetry": "Ag", "relative_intensity": null, "raman_active": true, "kinetic_energy": "O 100%", "motion": "stretches W–O and Mn–O"}]}, "structure": {"cell": {"a": 5.274, "c": 14.649}, "sites": [["Mn", "6c", 0, 0, 0.1366], ["W", "6c", 0, 0, 0.3445], ["O", "18f", 0.015, 0.3105, 0.2543]], "relaxed_in": "r²SCAN+U (U = 1.7 eV on Mn and 3 eV on W)", "starting_structure": "a calculated one from the Open Quantum Materials Database"}, "ground_state": {"method": "r²SCAN+U", "program": "dft", "energy_above_hull_meV_per_atom": 140, "magnetic_order": "ferrimagnetic"}, "notes_on_the_results": {"notes": ["The Born charges, as means over directions and each element's atoms, are 2.55 for Mn, 4.58 for W and −2.38 for O. A line's dipole needn't follow from the mean Born charges, since their principal values run from −3.52 to −1.30 for O.", "The remaining notes are on the crystal's structure and ground state.", "The lowest calculated mixture of competing phases rests on the fitted energy of W, with which that metal's compounds are usually off by 0.1 eV for each of its atoms, and seldom by over 0.3. Alloys and other metal-rich compounds of W are left out in r²SCAN+U, and one of them might lower the mixture.", "A U works against bonds between atoms of Mo or W, and favours moments in their place. In this crystal, atoms of Mo or W have moments, and their polyhedra share edges or faces. Not all such neighbours really bond. But if these do, their moments, their couplings and the gap may be false, and a form with shorter bonds may be more stable. An oxide may also seem much more stable than it is: of 36 with such moments, the U lowered the energy above the hull in 28, and by over 100 meV per atom in 11."]}, "run_times": {"this_property": ["r²SCAN+U finite-difference Γ-point phonons with their ground state (10 atoms, 6×6×6 k-mesh, spin-polarised): 2.4 min on 16 vCPUs (AMD EPYC).", "r²SCAN+U single point with Berry-phase polarisation (10 atoms, 7×7×7 k-mesh, spin-polarised): 19 s on 4 vCPUs (AMD EPYC).", "r²SCAN+U single point with Berry-phase polarisation, 10 runs (10 atoms, 7×7×7 k-mesh, spin-polarised): 31 to 43 s each on 16 vCPUs (AMD EPYC), summing to 6.0 min.", "HSE06 single point (10 atoms, 4×4×4 k-mesh, spin-polarised): 58 s on 16 vCPUs (AMD EPYC).", "HSE06 DFPT permittivity and Born charges with their ground state (10 atoms, 4×4×4 k-mesh, 6×6×6 non-uniform k-mesh for the field's response in a reduced basis, 3×3×3 k-mesh for the exact exchange in that response, spin-polarised): 16 min on 32 vCPUs (AMD EPYC).", "Together these used 11 vCPU-hours."]}}